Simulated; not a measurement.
{"formula": "Sc4Pt2CuAu", "space_group": "R-3m", "property": "Bader charges", "method": {"name": "r²SCAN, with Bader's analysis of the density", "program": "our DFT code", "known_error": "In our tests on over 100 crystals, our DFT code's and VASP's mean charges of an element differed by 0.01 e in the median, and by about 0.3 e at most, in perchlorates, where our DFT code's match a calculation with all the electrons."}, "notes": ["A Bader charge is not an oxidation state: in a salt it's usually smaller, and in an alloy it also counts how the atoms share the space.", "Our own script averages the atoms' charges, and gives any maximum of the density on a bond between two like atoms of a non-metal or metalloid to those atoms.", "Electrons between the atoms, as in an electride, count as an atom's unless the density has a maximum there.", "The values leave out spin–orbit coupling."], "values": {"mean_charges_e": {"Sc": 1.64, "Pt": -2.06, "Cu": -0.91, "Au": -1.54}, "mean_basin_volumes_Å3": {"Sc": 10.6, "Pt": 28.1, "Cu": 19.0, "Au": 25.9}}, "structure": {"cell": {"a": 4.649, "c": 23}, "sites": [["Sc", "6c", 0, 0, 0.1226], ["Sc", "6c", 0, 0, 0.3734], ["Pt", "6c", 0, 0, 0.2534], ["Cu", "3a", 0, 0, 0], ["Au", "3b", 0, 0, 0.5]], "relaxed_in": "r²SCAN", "starting_structure": "a calculated one from the Alexandria database"}, "ground_state": {"method": "r²SCAN", "program": "our DFT code", "energy_above_hull_meV_per_atom": 17, "magnetic_order": "none"}, "run_times": {"this_property": ["Our DFT code, r²SCAN single point with Bader charges (8 atoms, 784 k-points): 23 s on 4 vCPUs (AMD EPYC)."]}}